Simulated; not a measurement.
{"material": "amorphous SiO₂/largely crystalline HfO₂ with an oxide layer of 75% Ho and 25% Gd", "family": "dipole layers between amorphous silica and largely crystalline hafnia", "design": {"dopant": "Ho", "codopant": "Gd", "share": 25}, "added_cations_1e14_per_cm2": {"Gd": 1.81, "Ho": 5.44}, "method": "Learned potentials made this structure. NEP89 quenched the two films, and PET-MAD relaxed them, and then, with every mass set to 25 u, melted the middle of the stack at 5000 K, held it at 3200 K for 4.5 ps, cooled it to 1400 K in 9 ps and then to 100 K, and relaxed it. r²SCAN in VASP at 420 eV (PAW, Γ point, dipole correction) then relaxed it for up to 12 steps, towards 0.12 eV/Å. Atoms tagged 0 stayed where the potentials put them, and those tagged 2 moved as one body. A threshold shift is the vacuum step of a blank, which is the same stack with a layer of HfO₂, less this stack's. The learned potential is poor for open 4f shells, so it melted Y in place of Gd, and only the DFT relaxation tells the two apart. There Gd is trivalent, with its 4f electrons held in the core, so their levels are left out of the gap. The learned potential is poor for open 4f shells, so it melted Y in place of Ho, and only the DFT relaxation tells the two apart. There Ho is trivalent, with its 4f electrons held in the core, so their levels are left out of the gap. Our DFT code has no PAW file of Eu, Gd or Yb with 4f in the core, so VASP calculated these cells. The undoped ones are our DFT code's.", "check_against_measurements": "This method missed its check: for six elements, differences between mean shifts were 0.32 V off, where 0.25 was allowed and predicting no change gives 0.44. That supports a large change's direction, and not its size. The other quantities are unchecked. Measured with Gd alone, in other stacks: about −0.35 V from a cap of unknown dose, though +0.11 V without the gate's silicon overlayer (Caraveo-Frescas et al., Applied Physics Letters, 2012). No measured shift was compared for Ho.", "limits": "There is no silicon channel, gate metal or fixed charge, and the layer was put at the interface by hand. The potentials have no explicit long-range electrostatics. PET-MAD's energies favour large dipoles more than r²SCAN's do, so it probably exaggerates differences between layers. The slab's free faces can set its gap. The melt's height is fixed by an assumed volume for each oxide, which the added thickness mostly repeats.", "note": "This is one small glass. Its step scatters from glass to glass by 0.6 to 1.2 V, depending on the layer, so only the mean of many is a prediction. A state's shares are of its weight inside VASP's PAW spheres, and another division would give other shares.", "caution": "Some of these results are doubtful; see the notes after them.", "zero_of_the_shifts": "The blank only adds HfO₂ to HfO₂, which should shift nothing, yet its vacuum step lies 0.26 ± 0.05 V from that of the stack with no layer, for an unknown cause. So the zero of these shifts is unsure by about that much, and those from the blank were mostly more negative than the measured ones. This layer's mean shift is negative from the blank and positive from the stack with no layer, so the calculation doesn't show which way it moves a threshold.", "threshold_shift_of_all_cells_V": {"mean": -0.245, "standard_error": 0.076, "cells": 127, "mean_from_the_stack_with_no_layer": 0.015}, "r2SCAN": {"vacuum_step_hafnia_less_silica_eV": -1.468, "slab_gap_eV": 3.914, "highest_filled_state_shares": {"Si": 0.0, "O": 0.91, "Hf": 0.05, "Ho": 0.02, "Gd": 0.02}, "lowest_empty_state_shares": {"Si": 0.0, "O": 0.16, "Hf": 0.84, "Ho": 0.0, "Gd": 0.0}, "threshold_shift_V": -0.445, "largest_force_left_eV_per_angstrom": 0.102, "dopants": {"Gd": {"effective_coordination_number": 4.99, "oxygen_bond_angstrom": 2.27, "share_of_its_oxygens_on_Si": 0.36, "share_of_its_oxygens_on_Hf": 0.73}, "Ho": {"effective_coordination_number": 5.3, "oxygen_bond_angstrom": 2.255, "share_of_its_oxygens_on_Si": 0.32, "share_of_its_oxygens_on_Hf": 0.68}}, "Si_O_Si_bridges": 43, "oxygens_on_one_Si": 10, "O_O_bonds": 0}, "structure_from_the_learned_potentials": {"cell_angstrom": [10.5, 10.5, 29.0], "elements": "Si Si O O O O Si Si O Si Si Si O O Si O O O O O Si Si Si O Si Si O O Si Si O Si O O O O O Si Si O O O O O O O O O O O Si O Si O O O Si O O O Si O O O O O O O O Si Si O O O O O O O O Hf Hf O Hf Hf O O Hf O O Hf Hf O O O Hf O O O O O O O Hf O O Hf Hf Hf Hf O O Hf Hf O O O Hf Hf O O O O O O Hf O O Hf Hf O O O O Hf O O Hf O O O Hf O Hf O O O O O O O O O Ho Ho O O Gd Ho Ho Gd O Ho Ho O", "tags": "01010001011101111101010101100000111011110001101110110101101000011001101012222211222222211221121212121111111222211221222111212212121221111122111111111111111111111111", "positions_angstrom": [[0.085, 1.847, 6.207], [1.133, 8.203, 9.291], [5.733, 1.923, 8.869], [0.155, 1.907, 11.785], [9.48, 2.924, 5.575], [9.494, 8.159, 6.146], [8.336, 3.964, 6.202], [9.739, 8.66, 14.748], [6.788, 7.422, 5.917], [3.132, 3.738, 11.24], [6.942, 2.001, 9.967], [3.705, 0.923, 12.681], [6.843, 3.628, 5.628], [3.996, 8.245, 12.47], [3.524, 8.917, 11.033], [3.922, 4.951, 11.885], [5.644, 6.701, 13.993], [9.578, 9.105, 13.123], [8.656, 5.58, 6.098], [8.078, 7.085, 13.026], [0.212, 9.227, 6.498], [0.079, 3.412, 11.28], [4.4, 2.756, 8.474], [9.361, 4.194, 12.087], [8.275, 7.118, 6.578], [8.754, 7.203, 9.706], [1.904, 8.83, 10.62], [4.267, 8.167, 5.135], [3.259, 9.254, 5.885], [3.869, 7.798, 8.254], [1.657, 8.867, 5.774], [5.261, 3.991, 5.889], [7.954, 1.234, 13.707], [8.17, 5.876, 10.403], [8.247, 8.507, 15.379], [4.216, 2.88, 5.264], [3.77, 0.011, 11.317], [6.74, 0.632, 12.812], [7.106, 6.016, 13.748], [3.584, 3.301, 9.746], [1.594, 2.156, 5.657], [10.28, 0.24, 6.01], [2.362, 7.375, 8.682], [4.406, 8.267, 9.776], [2.586, 0.438, 13.743], [8.092, 7.309, 8.199], [8.355, 1.574, 9.287], [3.422, 2.491, 12.3], [7.152, 3.516, 10.499], [3.715, 9.208, 7.456], [7.942, 4.607, 11.382], [8.359, 8.427, 10.736], [5.203, 6.975, 5.814], [6.924, 4.855, 12.64], [8.313, 3.641, 7.783], [6.975, 9.497, 12.735], [8.209, 8.54, 12.341], [0.012, 2.103, 7.808], [10.383, 7.234, 9.675], [4.516, 6.73, 7.254], [3.172, 1.799, 5.934], [5.078, 5.465, 5.189], [3.427, 1.845, 7.545], [1.544, 4.096, 11.323], [10.052, 3.641, 9.761], [3.462, 0.288, 5.378], [4.916, 3.97, 7.501], [5.222, 0.914, 13.381], [6.694, 1.08, 11.253], [9.313, 2.744, 8.676], [4.454, 7.891, 14.012], [0.502, 9.185, 8.116], [1.88, 4.685, 14.951], [4.311, 4.268, 22.052], [1.835, 2.512, 23.81], [4.644, 6.017, 23.864], [9.893, 2.51, 23.864], [1.835, 6.015, 23.81], [4.447, 0.596, 17.684], [9.544, 3.99, 18.941], [3.201, 9.514, 22.337], [7.084, 9.516, 23.808], [5.789, 7.763, 23.438], [0.537, 4.26, 23.439], [4.311, 0.765, 22.053], [1.783, 7.765, 21.851], [0.536, 7.761, 23.438], [3.152, 9.965, 20.107], [0.718, 2.867, 19.414], [0.539, 0.761, 23.44], [8.452, 9.513, 22.337], [8.924, 10.275, 17.377], [1.645, 0.678, 17.641], [9.563, 0.762, 22.052], [4.854, 2.636, 16.968], [7.034, 7.761, 21.851], [10.015, 4.612, 16.974], [1.835, 9.513, 23.81], [8.561, 6.238, 20.177], [7.085, 6.016, 23.811], [4.787, 4.04, 18.444], [8.494, 9.175, 20.25], [6.445, 4.05, 19.774], [0.481, 5.475, 19.656], [6.818, 10.391, 18.698], [7.043, 7.784, 19.632], [1.703, 1.007, 19.63], [3.2, 6.017, 22.337], [5.786, 0.764, 23.439], [4.643, 9.514, 23.864], [7.081, 2.513, 23.809], [10.404, 7.366, 19.953], [0.359, 9.566, 17.514], [9.894, 6.011, 23.862], [1.784, 4.264, 21.854], [3.778, 7.085, 17.656], [8.45, 2.511, 22.338], [8.451, 6.012, 22.336], [4.641, 2.517, 23.865], [9.811, 7.762, 18.11], [3.097, 2.462, 20.185], [7.56, 4.476, 18.099], [9.561, 4.26, 22.053], [9.136, 2.277, 17.866], [3.201, 2.516, 22.337], [7.033, 0.763, 21.852], [8.367, 2.755, 20.198], [5.786, 4.265, 23.44], [1.323, 3.354, 16.199], [7.031, 4.265, 21.854], [5.907, 6.062, 19.637], [1.784, 0.766, 21.852], [9.562, 7.763, 22.05], [3.454, 7.823, 19.429], [3.128, 6.023, 20.256], [1.516, 8.221, 19.064], [5.067, 0.381, 19.572], [5.814, 2.173, 19.753], [4.312, 7.766, 22.05], [9.893, 9.511, 23.863], [8.604, 0.722, 19.139], [3.091, 2.306, 15.999], [2.264, 4.296, 19.582], [5.27, 8.757, 19.754], [1.934, 8.78, 16.5], [7.647, 5.37, 15.133], [5.09, 4.269, 15.778], [4.833, 9.066, 15.068], [10.325, 2.472, 15.155], [2.171, 4.581, 17.634], [6.554, 1.765, 16.357], [3.305, 6.897, 14.614], [3.084, 10.452, 15.869], [6.891, 9.867, 16.535], [6.962, 7.591, 17.585], [10.494, 10.492, 19.474], [10.24, 0.952, 13.6], [8.782, 6.57, 16.601], [3.86, 4.789, 14.0], [5.511, 5.85, 17.325], [10.449, 7.276, 15.223], [1.933, 6.635, 16.276], [8.331, 3.053, 15.985], [0.014, 9.963, 15.319]]}, "structure_after_r2SCAN": {"cell_angstrom": [10.5, 10.5, 29.0], "elements": "Si Si O O O O Si Si O Si Si Si O O Si O O O O O Si Si Si O Si Si O O Si Si O Si O O O O O Si Si O O O O O O O O O O O Si O Si O O O Si O O O Si O O O O O O O O Si Si O O O O O O O O Hf Hf O Hf Hf O O Hf O O Hf Hf O O O Hf O O O O O O O Hf O O Hf Hf Hf Hf O O Hf Hf O O O Hf Hf O O O O O O Hf O O Hf Hf O O O O Hf O O Hf O O O Hf O Hf O O O O O O O O O Ho Ho O O Gd Ho Ho Gd O Ho Ho O", "tags": "01010001011101111101010101100000111011110001101110110101101000011001101012222211222222211221121212121111111222211221222111212212121221111122111111111111111111111111", "positions_angstrom": [[0.085, 1.847, 6.207], [1.12, 8.205, 9.281], [5.733, 1.923, 8.869], [0.146, 1.946, 11.637], [9.48, 2.924, 5.575], [9.494, 8.159, 6.146], [8.336, 3.964, 6.202], [9.496, 8.624, 14.581], [6.788, 7.422, 5.917], [3.069, 3.802, 11.159], [6.946, 2.006, 9.935], [3.56, 0.978, 12.584], [6.843, 3.628, 5.628], [3.882, 8.31, 12.414], [3.479, 8.979, 10.973], [3.865, 5.016, 11.792], [5.47, 6.735, 13.922], [9.394, 9.075, 12.965], [8.656, 5.58, 6.098], [7.84, 7.088, 12.875], [0.212, 9.227, 6.498], [0.038, 3.475, 11.227], [4.4, 2.756, 8.474], [9.291, 4.187, 12.054], [8.275, 7.118, 6.578], [8.726, 7.225, 9.69], [1.867, 8.875, 10.584], [4.267, 8.167, 5.135], [3.259, 9.254, 5.885], [3.869, 7.798, 8.254], [1.657, 8.867, 5.774], [5.261, 3.991, 5.889], [7.789, 1.275, 13.686], [8.167, 5.891, 10.372], [7.999, 8.471, 15.178], [4.216, 2.88, 5.264], [3.705, 0.084, 11.218], [6.586, 0.668, 12.771], [6.882, 6.004, 13.599], [3.544, 3.31, 9.706], [1.594, 2.156, 5.657], [10.28, 0.24, 6.01], [2.362, 7.375, 8.682], [4.395, 8.296, 9.766], [2.399, 0.454, 13.585], [8.092, 7.309, 8.199], [8.376, 1.561, 9.299], [3.298, 2.564, 12.253], [7.158, 3.534, 10.392], [3.715, 9.208, 7.456], [7.89, 4.622, 11.314], [8.2, 8.465, 10.628], [5.203, 6.975, 5.814], [6.789, 4.837, 12.496], [8.313, 3.641, 7.783], [6.799, 9.534, 12.661], [7.999, 8.55, 12.223], [0.012, 2.103, 7.808], [10.354, 7.278, 9.71], [4.516, 6.73, 7.254], [3.172, 1.799, 5.934], [5.078, 5.465, 5.189], [3.427, 1.845, 7.545], [1.488, 4.191, 11.296], [10.03, 3.716, 9.709], [3.462, 0.288, 5.378], [4.916, 3.97, 7.501], [5.063, 0.954, 13.304], [6.642, 1.128, 11.23], [9.313, 2.744, 8.676], [4.28, 7.899, 13.939], [0.502, 9.185, 8.116], [1.508, 4.769, 14.714], [3.927, 4.318, 21.736], [1.45, 2.563, 23.494], [4.259, 6.068, 23.548], [9.509, 2.56, 23.549], [1.45, 6.065, 23.495], [4.056, 0.77, 17.505], [9.182, 3.955, 18.591], [2.816, 9.565, 22.021], [6.699, 9.566, 23.493], [5.404, 7.814, 23.123], [0.153, 4.31, 23.124], [3.927, 0.816, 21.737], [1.399, 7.815, 21.535], [0.152, 7.811, 23.122], [2.811, 10.002, 19.815], [0.401, 2.883, 18.974], [0.155, 0.811, 23.124], [8.067, 9.564, 22.021], [8.627, 10.258, 17.141], [1.336, 0.68, 17.365], [9.179, 0.812, 21.736], [4.562, 2.664, 16.625], [6.649, 7.811, 21.536], [9.734, 4.583, 16.693], [1.45, 9.563, 23.494], [8.21, 6.334, 19.912], [6.701, 6.066, 23.495], [4.568, 4.05, 18.07], [8.089, 9.271, 19.952], [6.105, 4.107, 19.467], [0.087, 5.474, 19.359], [6.459, 10.565, 18.377], [6.699, 7.805, 19.358], [1.382, 1.052, 19.325], [2.816, 6.067, 22.021], [5.402, 0.814, 23.123], [4.258, 9.564, 23.548], [6.697, 2.563, 23.493], [10.1, 7.367, 19.69], [0.074, 9.568, 17.288], [9.51, 6.062, 23.546], [1.399, 4.314, 21.538], [3.503, 7.149, 17.42], [8.066, 2.561, 22.022], [8.066, 6.062, 22.021], [4.256, 2.567, 23.549], [9.506, 7.794, 17.876], [2.712, 2.54, 19.904], [7.29, 4.596, 17.856], [9.177, 4.31, 21.737], [8.722, 2.28, 17.53], [2.816, 2.566, 22.021], [6.649, 0.813, 21.537], [8.038, 2.772, 19.89], [5.401, 4.315, 23.124], [0.995, 3.447, 15.977], [6.646, 4.316, 21.538], [5.546, 6.113, 19.342], [1.399, 0.816, 21.536], [9.177, 7.813, 21.734], [3.17, 7.866, 19.176], [2.763, 6.059, 19.959], [1.219, 8.196, 18.798], [4.748, 0.475, 19.341], [5.425, 2.27, 19.651], [3.928, 7.816, 21.734], [9.509, 9.562, 23.548], [8.277, 0.732, 18.846], [2.757, 2.393, 15.732], [1.862, 4.355, 19.306], [4.969, 8.845, 19.474], [1.687, 8.815, 16.282], [7.411, 5.33, 14.972], [4.84, 4.264, 15.429], [4.621, 9.091, 14.993], [10.105, 2.437, 14.939], [1.892, 4.708, 17.376], [6.237, 1.753, 16.06], [3.125, 6.887, 14.505], [2.818, 10.494, 15.722], [6.641, 9.85, 16.284], [6.688, 7.653, 17.329], [10.19, 10.525, 19.208], [10.166, 0.913, 13.414], [8.522, 6.538, 16.415], [3.484, 4.766, 13.85], [5.233, 5.908, 16.966], [10.196, 7.24, 15.055], [1.672, 6.688, 16.08], [8.033, 2.951, 15.587], [-0.239, 9.922, 15.167]]}, "notes_on_the_results": {"known_limit": "Where our DFT code holds a lanthanide's 4f shell in the core, it uses pslibrary's PAW files with an added f projector. That projector was set by agreement with VASP, so a repeat in VASP isn't wholly independent. "}, "run_times": ["melt and quench of 2 cells with the learned potential PET-MAD, 64 runs (164 atoms): 2,476 to 5,236 s each on 4 vCPUs (AMD EPYC, Intel Xeon).", "r²SCAN relaxation in VASP, 128 runs (164 atoms): 1,748 to 6,874 s each on 16 vCPUs (AMD EPYC, Intel Xeon).", "HSE06 single point in VASP, 4 runs (164 atoms): 1,313 to 2,103 s each on 16 vCPUs (AMD EPYC, Intel Xeon)."]}